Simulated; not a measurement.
{"formula": "MgGaBr3", "space_group": "Pnma", "property": "electric field gradients and quadrupole couplings", "method": {"name": "r²SCAN+rVV10", "program": "dft", "known_error": "In our tests on 74 crystals, 83 quadrupole couplings of various elements lay typically 10% from the measured ones, and within 25% four times in five, though small ones can be far off."}, "notes": ["The gradients are for atoms at rest. Vzz is the tensor's principal value of largest size. A coupling is the size of eQVzz/h, for the isotope's tabulated quadrupole moment Q (Stone, IAEA, INDC(NDS)-0833, 2021). A site's number counts its element's sites in the structure's order.", "The remaining notes are on the crystal's structure and ground state.", "The gap of a halide in r²SCAN+rVV10 is typically 25 to 35% too narrow, by our tests."], "structure": {"cell": {"a": 9.46, "b": 3.89, "c": 14.829}, "sites": [["Mg", "4c", 0.162, 0.25, 0.0528], ["Ga", "4c", 0.0071, 0.25, 0.6715], ["Br", "4c", 0.0197, 0.25, 0.8955], ["Br", "4c", 0.1707, 0.25, 0.4948], ["Br", "4c", 0.279, 0.25, 0.2126]], "relaxed_in": "r²SCAN+rVV10", "starting_structure": "a calculated one from the Alexandria database"}, "values": {"sites": {"Mg": {"Vzz_1e21_V_per_m2": 0.22, "asymmetry": 0.76, "isotope": "25Mg", "quadrupole_coupling_size_MHz": 1.07, "highest_NQR_line_MHz": 0.295}, "Ga": {"Vzz_1e21_V_per_m2": -2.6, "asymmetry": 0.8, "isotope": "69Ga", "quadrupole_coupling_size_MHz": 10.7, "highest_NQR_line_MHz": 5.91}, "Br1": {"Vzz_1e21_V_per_m2": -3.12, "asymmetry": 0.5, "Vzz_axis": "at 85° to its shortest bond (to Mg)", "isotope": "79Br", "quadrupole_coupling_size_MHz": 23.3, "highest_NQR_line_MHz": 12.1}, "Br2": {"Vzz_1e21_V_per_m2": -5.16, "asymmetry": 0.76, "Vzz_axis": "at 83° to its shortest bond (to Mg)", "isotope": "79Br", "quadrupole_coupling_size_MHz": 38.5, "highest_NQR_line_MHz": 21.0}, "Br3": {"Vzz_1e21_V_per_m2": 4.63, "asymmetry": 0.12, "Vzz_axis": "along a", "isotope": "79Br", "quadrupole_coupling_size_MHz": 34.5, "highest_NQR_line_MHz": 17.3}}}, "ground_state": {"method": "r²SCAN+rVV10", "program": "dft", "energy_above_hull_meV_per_atom": 54, "magnetic_order": "none"}, "notes_on_the_results": {"notes": ["By Löwdin's projections, Br1's p orbital along the axis of Vzz holds 1.90 electrons, and the two across it 1.88 each on average; Br2's p orbital along the axis of Vzz holds 1.85 electrons, and the two across it 1.87 each on average; Br3's p orbital along the axis of Vzz holds 1.77 electrons, and the two across it 1.83 each on average. These counts move charge from anions to cations, so they compare only between sites with like neighbours, and to about 0.03 electron. In our tests an imbalance of under 0.2 electron followed the gradient poorly."]}, "run_times": {"this_property": ["r²SCAN+rVV10 single point with electric field gradients (20 atoms, 72 k-points): 13 s on 16 vCPUs (Intel Xeon).", "r²SCAN+rVV10 single point (20 atoms, 72 k-points): 20 s on 16 vCPUs (Intel Xeon).", "Together these used 8.8 vCPU-minutes."]}}